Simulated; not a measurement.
{"formula": "LaRhPdIn", "space_group": "P-3m1", "property": "Bader charges", "method": {"name": "r²SCAN, with Bader's analysis of the density", "program": "our DFT code", "known_error": "In our tests on over 100 crystals, our DFT code's and VASP's mean charges of an element differed by 0.01 e in the median, and by about 0.3 e at most, in perchlorates, where our DFT code's match a calculation with all the electrons."}, "notes": ["Sites are numbered by element in the order of the structure's list, and are given only where an element's atoms differ by 0.05 e or more.", "A Bader charge is not an oxidation state: in a salt it's usually smaller, and in an alloy it also counts how the atoms share the space.", "Our own script averages the atoms' charges, and gives any maximum of the density on a bond between two like atoms of a non-metal or metalloid to those atoms.", "Electrons between the atoms, as in an electride, count as an atom's unless the density has a maximum there."], "structure": {"cell": {"a": 4.613, "c": 9.381}, "sites": [["La", "2d", "1/3", "2/3", 0.2379], ["Rh", "2d", "1/3", "2/3", 0.9264], ["Pd", "2d", "1/3", "2/3", 0.5725], ["In", "1a", 0, 0, 0], ["In", "1b", 0, 0, 0.5]], "relaxed_in": "r²SCAN", "starting_structure": "a calculated one from the Open Quantum Materials Database"}, "values": {"mean_charges_e": {"La": 1.5, "Rh": -0.94, "Pd": -0.82, "In": 0.27}, "charges_of_unlike_sites_e": {"In1": 0.21, "In2": 0.32}, "mean_basin_volumes_Å3": {"La": 21.7, "Rh": 21.8, "Pd": 22.1, "In": 20.9}}, "ground_state": {"method": "r²SCAN", "program": "our DFT code", "energy_above_hull_meV_per_atom": 30, "magnetic_order": "none"}, "run_times": {"this_property": ["Our DFT code, r²SCAN single point with Bader charges (8 atoms, 576 k-points): 25 s on 4 vCPUs (AMD EPYC)."]}}